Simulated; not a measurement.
{"formula": "HfFe4Ga", "space_group": "F-43m", "property": "Bader charges", "method": {"name": "r²SCAN, with Bader's analysis of the density", "program": "our DFT code", "known_error": "In our tests on over 100 crystals, our DFT code's and VASP's mean charges of an element differed by 0.01 e in the median, and by about 0.3 e at most, in perchlorates, where our DFT code's match a calculation with all the electrons."}, "notes": ["A Bader charge is not an oxidation state: in a salt it's usually smaller, and in an alloy it also counts how the atoms share the space.", "Our own script averages the atoms' charges, and gives any maximum of the density on a bond between two like atoms of a non-metal or metalloid to those atoms.", "Electrons between the atoms, as in an electride, count as an atom's unless the density has a maximum there.", "The values leave out spin–orbit coupling.", "The remaining notes are on the crystal's structure and ground state.", "r²SCAN puts the magnetic metals Cr, Fe and Co too low in energy beside many of their compounds, so one that has been made can seem unstable, most of all where that element is among its competing phases.", "r²SCAN can give a metal moments that are too large, or that the real one lacks, and can choose the wrong order."], "values": {"mean_charges_e": {"Hf": 1.46, "Fe": -0.35, "Ga": -0.06}, "mean_basin_volumes_Å3": {"Hf": 13.6, "Fe": 13.1, "Ga": 15.2}}, "structure": {"cell": {"a": 6.869}, "sites": [["Hf", "4a", 0, 0, 0], ["Fe", "16e", 0.6253, 0.6253, 0.6253], ["Ga", "4c", 0.25, 0.25, 0.25]], "relaxed_in": "r²SCAN", "starting_structure": "a calculated one from the Alexandria database"}, "ground_state": {"method": "r²SCAN", "program": "our DFT code", "energy_above_hull_meV_per_atom": 88, "magnetic_order": "ferrimagnetic"}, "run_times": {"this_property": ["Our DFT code, r²SCAN single point with Bader charges (6 atoms, 10×10×10 k-mesh, spin-polarised): 51 s on 4 vCPUs (AMD EPYC)."]}}